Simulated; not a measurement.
{"formula": "CsAgTiCl6", "space_group": "P312", "property": "refractive index and optical absorption", "method": {"name": "r²SCAN+rVV10 by independent particles, moved to HSE06's gap, without excitons, local fields, phonons or spin–orbit coupling", "program": "dft", "known_error": "In our tests on 54 crystals with direct gaps over 1.2 eV, it missed the refractive index measured below the gap by 3% on average, while Abbe numbers were about a quarter too high, and absorption near the edge was often only half the measured."}, "notes": ["The onsets share the error of HSE06's gap. In our tests on nine compounds of Cu with an early transition metal, HSE06 was usually too wide, by 0.3 eV on average, and in two such oxides of Ag it was within 0.25.", "The remaining notes are on the crystal's structure and ground state.", "r²SCAN+rVV10 puts Cu's and Ag's filled d levels too high, so such a compound's gap is typically 1 to 2 eV too narrow, and can close."], "values": {"refractive_index_at_long_wavelengths": 1.84, "electronic_permittivity": 3.37, "refractive_index_at_589_nm": 1.99, "refractive_index_at_589_nm_by_polarisation": {"across c": 2.05, "along c": 1.84}, "birefringence_at_long_wavelengths": 0.093, "birefringence_at_589_nm": 0.213, "abbe_number": null, "onset_of_direct_absorption_at_1_per_μm_eV": 2.52, "onset_above_band_gap_eV": 0.0, "onset_of_direct_absorption_at_10_per_μm_eV": 2.61, "direct_absorption_at_589_nm_per_μm": 0, "efficiency_of_an_ideal_solar_cell_0.5_μm_thick_by_direct_absorption_percent": 8.5}, "structure": {"cell": {"a": 6.726, "c": 7.382}, "sites": [["Cs", "1a", 0, 0, 0], ["Ag", "1d", "1/3", "2/3", 0.5], ["Ti", "1f", "2/3", "1/3", 0.5], ["Cl", "6l", 0.3919, 0.0405, 0.686]], "relaxed_in": "r²SCAN+rVV10", "starting_structure": "a calculated one from the Alexandria database"}, "ground_state": {"method": "r²SCAN+rVV10", "program": "dft", "energy_above_hull_meV_per_atom": 78, "magnetic_order": "none"}, "notes_on_the_results": {"notes": ["Every transition is moved up by 1.14 eV, which makes the least direct gap 2.52 eV, as in HSE06. That is also its band gap.", "The transition across r²SCAN+rVV10's least direct gap, at Γ, is weak: its Kane energy 2|p|²/m is 0.15 eV, as a mean over polarisations (0.23 across c and 0.00 along c). That is summed over the 2 transitions within about 0.03 eV of the lowest. No transition at that point up to 3.0 eV higher has a mean Kane energy of 1 eV. But absorption is strong just above that gap, so the transition across the least direct gap doesn't describe the edge.", "Some polarisation reaches 1 per μm at 2.52 eV, and at 2.71 eV all of them do, a spread of 0.18 eV. By axis, it is first reached at 2.52 eV across c and 2.71 eV along c.", "Up to 10 eV, the mean ε₂, smoothed by 0.1 eV, has 5 peaks, of which the lowest in energy and the most prominent are 2.9 at 2.7 eV, 3.1 at 4.5 eV, 3.6 at 6.3 eV and 3.6 at 7.9 eV.", "The mean index rises by 0.5199 from 656 to 486 nm, for an Abbe number of 1.9, which doesn't count, since the crystal absorbs at or near those wavelengths.", "Sunlight (AM1.5G) offers 5.9 mA/cm² above the band gap of 2.52 eV, of which a film 500 nm thick on a mirror, with no reflection at its front, absorbs 4.2. With only the radiative loss of a perfect absorber with that gap, a film's efficiency would be 8.5%.", "The remaining notes are on the crystal's structure and ground state.", "The crystal's relaxation began in space group C2 with 9 atoms in the primitive cell, and ended within 0.03 Å of the higher symmetry of space group P312."]}, "run_times": {"this_property": ["HSE06 single point with band energies (9 atoms, 63 k-points, bands at 7 k-points): 43 s on 16 vCPUs (Intel Xeon).", "r²SCAN+rVV10 single point with independent-particle optics (9 atoms, 60 k-points, 30-point k-mesh for the optics, 97 bands, k·p interpolation between the k-points): 1.7 min on 4 vCPUs (Intel Xeon).", "r²SCAN+rVV10 single point with independent-particle optics (9 atoms, 60 k-points, 1 k-point for the optics, 21 empty bands): 85 s on 4 vCPUs (Intel Xeon).", "Together these used 24 vCPU-minutes."]}}